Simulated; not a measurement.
{"formula": "Hg4BeSe5", "space_group": "I-4", "property": "infrared spectrum", "method": {"name": "r²SCAN+rVV10, from the harmonic vibrations at Γ and the Born charges, with the response to a field in r²SCAN", "program": "dft", "known_error": "In our tests of r²SCAN on 200 measured infrared and Raman lines of 41 crystals, half of the frequencies were within 1.6% and nine in ten within 7%, soft ones worst, but no intensity was compared with a measurement."}, "notes": ["By symmetry, the optical modes are 6A, seen in Raman spectra alone; and 7B + 7E, seen in both Raman and infrared spectra.", "Only a few kinds of bond are examined in naming a mode's motion, so it may also stretch others.", "The lines are at their harmonic, transverse frequencies. Stability away from Γ wasn't calculated. Intensities are areas, averaged over directions and for a mole of the formula as it's written. A relative one has the largest as 100, and is null where symmetry forbids the line. Brackets give the direction of the field that is absorbed. Only the main shares of the kinetic energy are given.", "The remaining notes are on the crystal's structure and ground state.", "With spin–orbit coupling a gap in r²SCAN+rVV10 is usually too narrow, so it needn't be nearer the real one than the gap without."], "caution": "Some of these results are doubtful; see the notes after them.", "structure": {"cell": {"a": 9.336, "c": 5.957}, "sites": [["Hg", "8g", 0.1011, 0.2874, 0.4983], ["Be", "2a", 0, 0, 0], ["Se", "2c", 0, 0.5, 0.25], ["Se", "8g", 0.0843, 0.8201, 0.789]], "relaxed_in": "r²SCAN+rVV10", "starting_structure": "a calculated one, made by putting other elements into a structure from the Materials Project or the Crystallography Open Database and relaxing it with the learned potential PET-OMat"}, "values": {"infrared_active_lines": 14, "strongest_line_cm-1": null}, "ground_state": {"method": "r²SCAN+rVV10", "program": "dft", "energy_above_hull_meV_per_atom": 35, "magnetic_order": "none"}, "notes_on_the_results": {"notes": ["In r²SCAN+rVV10 the least direct gap is only 0.12 eV, under our limit of 0.3 eV, below which the response to a field may not be converged. So the spectrum's numbers are only as calculated, and none but the number of lines counts as a value.", "The second strongest line, at 110 cm⁻¹, is 84% as strong as the strongest, so a small error could make them change places.", "The Born charges, as means over directions and each element's atoms, are 2.94 for Hg, 1.74 for Be and −2.70 for Se.", "The highest longitudinal wave lies at 459 cm⁻¹.", "Spin–orbit coupling closes the gap in r²SCAN+rVV10, so these values, which leave it out, may be far off.", "The remaining notes are on the crystal's structure and ground state.", "In r²SCAN+rVV10, a gap as narrow as this crystal's is often half the real one, or less."]}, "run_times": {"this_property": ["r²SCAN+rVV10 finite-difference Γ-point phonons with their ground state (10 atoms, 160 k-points): 3.5 min on 16 vCPUs (AMD EPYC).", "r²SCAN DFPT permittivity and Born charges with their ground state (10 atoms, 160 k-points, 10×10×10 k-mesh for the density and further k-points of its own for the field's response): 3.4 min on 16 vCPUs (AMD EPYC).", "Together these used 1.9 vCPU-hours."]}}